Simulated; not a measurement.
{"formula": "In3(PO4)2", "space_group": "I-43d", "property": "elastic stiffness", "method": {"name": "r²SCAN, from the stresses under strains of about 1% with the atoms relaxed, at 0 K", "program": "dft", "known_error": "In our tests of r²SCAN on semiconductors and insulators without moments, the bulk modulus was typically 6% from the measured one (167 crystals), and the shear modulus 4%, mostly too high (57)."}, "notes": ["The constants are the independent ones, in Voigt's notation.", "The first three moduli are a polycrystal's, as Hill's means of Reuss's and Voigt's bounds, and they give the sound speeds and the Debye temperature. The hydrostatic bulk modulus is a single crystal's, in the limit of zero pressure. The minimum conductivity is Cahill's estimate of what vibrations alone would carry in the same solid fully disordered, at high temperature, and isn't the crystal's.", "An elastically stable crystal can still have unstable vibrations.", "The remaining notes are on the crystal's structure and ground state.", "The gap in r²SCAN is typically 20 to 30% too narrow, by our tests."], "values": {"bulk_modulus_GPa": 74.5, "shear_modulus_GPa": 23.6, "young_modulus_GPa": 64.1, "poisson_ratio": 0.36, "elastically_stable": true, "elastic_constants_GPa": {"C11": 124, "C12": 49.9, "C44": 17.4}, "density_g_per_cm3": 5.1, "hydrostatic_bulk_modulus_GPa": 74.5, "bulk_modulus_bounds_GPa": [74.5, 74.5], "shear_modulus_bounds_GPa": [22.0, 25.2], "universal_anisotropy_index": 0.73, "bulk_over_shear_modulus": 3.15, "young_moduli_along_x_y_z_GPa": [95.1, 95.1, 95.1], "linear_compressibilities_along_x_y_z_per_TPa": [4.47, 4.47, 4.47], "longitudinal_sound_speed_km_per_s": 4.56, "transverse_sound_speed_km_per_s": 2.15, "mean_sound_speed_km_per_s": 2.42, "debye_temperature_K": 304, "minimum_lattice_thermal_conductivity_W_per_m_K": 0.87}, "measured": ["Measured on In3P2O8 (cubic): density 5.12 g/cm³ (calculated from X-ray cell)."], "structure": {"cell": {"a": 11.165}, "sites": [["In", "24d", 0.2558, 0, 0.25], ["P", "16c", 0.0452, 0.0452, 0.0452], ["O", "16c", 0.214, 0.214, 0.214], ["O", "48e", 0.0376, 0.3812, 0.1263]], "relaxed_in": "r²SCAN", "starting_structure": "a measured one from the Crystallography Open Database"}, "ground_state": {"method": "r²SCAN", "program": "dft", "energy_above_hull_meV_per_atom": 0, "magnetic_order": "none"}, "run_times": {"this_property": ["r²SCAN relaxation in a fixed cell for the elastic constants, 3 runs (52 atoms, 3×3×3 k-mesh): from 24 s (4 steps) to 74 s (7 steps) on 16 vCPUs (AMD EPYC), summing to 2.6 min."]}}